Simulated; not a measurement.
{"formula": "TaWO5", "space_group": "C2/c", "property": "dielectric response", "method": {"name": "r²SCAN+U (U = 3 eV on W) finite displacements for the vibrations and the Born charges, by forces and Berry phases, and HSE06 perturbation theory for the electronic permittivity, at 0 K, in its magnetic order", "program": "dft", "known_error": "In our tests of this method on magnetic insulators in which HSE06 gave a value, most of them with a U, the electronic permittivity was typically 5% from the measured one (12 crystals, whose mean errors reached 10%), and the static one typically 7% (15, many measured at room temperature, whose mean errors reached 21%), but no tested crystal had a moment on a 4d or 5d metal."}, "notes": ["Perturbation theory here doesn't take r²SCAN with spin, so the electronic permittivity is HSE06's, on the same structure.", "The indices and the reflectance, at normal incidence, hold well below the gap and above the vibrations, and the polarisability is by Clausius and Mossotti's relation. A single permittivity is a mean over directions, and the single index and the reflectance follow from the mean electronic permittivity. The principal indices are listed lowest first, and the birefringence is their spread.", "Tensors have x along a and y in the plane of a and b, and a Born tensor is that of the atom at its site's listed position, with a row for each direction of the field. An element's sites are numbered in the structure's order.", "The listed frequencies are harmonic, at Γ and transverse, with each degenerate set given once, and a negative one is imaginary. Stability away from Γ wasn't calculated.", "The values leave out spin–orbit coupling.", "The remaining notes are on the crystal's structure and ground state.", "The gap in r²SCAN+U may be too narrow, but a U on Mo or W can also open a gap in a crystal that is really a metal.", "The magnetic orders were compared without spin–orbit coupling, which is strong on W, and can change which is lowest.", "r²SCAN+U can choose the wrong magnetic order, or give one to a crystal that really has none.", "A U can give moments to a compound with one d electron that really has none, as it does the metal SrVO₃, and VO₂, whose ions really pair."], "values": {"static_permittivity": null, "electronic_permittivity": 5.5, "ionic_permittivity": null, "refractive_index": 2.35, "principal_refractive_indices": [2.2, 2.293, 2.531], "birefringence": 0.331, "reflectance_below_the_gap": 0.162, "electronic_polarisability_Å3_per_formula_unit": 12.2, "static_permittivity_tensor": null, "electronic_permittivity_tensor": [[6.09, 0, 0.63], [0, 5.26, 0], [0.63, 0, 5.16]], "born_charges_e": [{"site": "Ta", "mean": 7.81, "tensor": [[9.38, 0, 1.15], [0, 6.8, 0], [1.48, 0, 7.25]]}, {"site": "W", "mean": 7.68, "tensor": [[9.12, -0.86, 1.99], [-0.19, 7.5, 1.22], [1.75, 0.39, 6.43]]}, {"site": "O1", "mean": -2.82, "tensor": [[-1.85, 0, 0.84], [0, -3.25, 0], [0.83, 0, -3.35]]}, {"site": "O2", "mean": -2.91, "tensor": [[-1.73, -0.73, 0.56], [-0.39, -4.21, 0.96], [0.52, 1.33, -2.78]]}, {"site": "O3", "mean": -3.43, "tensor": [[-6.59, -0.4, -2.55], [0.19, -1.31, 0.15], [-2.56, -0.19, -2.39]]}], "infrared_active_frequencies_cm-1": [-80, 107, 148, 149, 167, 187, 211, 214, 235, 247, 286, 289, 303, 349, 403, 511, 544, 572, 590, 697, 867], "permittivity_that_each_adds": null, "other_optical_frequencies_cm-1": [96, 117, 135, 146, 178, 211, 294, 352, 357, 386, 416, 446, 539, 675, 691, 704, 927, 956], "highest_polar_longitudinal_frequency_cm-1": 994}, "structure": {"cell": {"a": 8.41, "b": 6.267, "c": 7.117, "beta": 114.77}, "sites": [["Ta", "4e", 0, 0.4714, 0.25], ["W", "4a", 0, 0, 0], ["O", "4e", 0, 0.1437, 0.25], ["O", "8f", 0.0148, 0.3159, 0.9545], ["O", "8f", 0.244, 0.0287, 0.6309]], "relaxed_in": "r²SCAN+U (U = 3 eV on W)", "starting_structure": "a calculated one from the Alexandria database"}, "ground_state": {"method": "r²SCAN+U", "program": "dft", "energy_above_hull_meV_per_atom": 29, "magnetic_order": "antiferromagnetic"}, "notes_on_the_results": {"notes": ["The static permittivity is too unsure to count as a result. A vibration at Γ is imaginary, at 80i cm⁻¹, so in r²SCAN+U the crystal would distort, unless zero-point motion or heat holds it. The ions' response holds only at a minimum. Moving the atoms along the vibration at 80i cm⁻¹ would lower the space group to Cc. From the electrons and the real vibrations alone, the static permittivity would be 38.3 along b, and from 16.3 to 28.3 in the plane of a and c, with a mean of 27.7.", "The lowest optical vibration's kinetic energy is 79% O and 17% Ta, and the highest one's 100% O.", "By site, the lowest vibration's kinetic energy is 28% O1, 25% O2, 25% O3 and 17% Ta.", "The structure's symmetry forbids piezoelectricity.", "For comparison, the crystal was relaxed again and calculated wholly in PBEsol, with a U of 6.2 eV on W. Its volume there is 0.1% smaller. That gives a mean electronic permittivity of 6.15 and no firm static one, with the lowest vibration at 45 cm⁻¹. That relaxation, and any run in PBEsol with phonons or Berry phases, count in this record's times, but not in its values."]}, "run_times": {"this_property": ["r²SCAN+U finite-difference Γ-point phonons with their ground state (28 atoms, 48 k-points, spin-polarised): 23 min on 16 vCPUs (AMD EPYC).", "r²SCAN+U single point with Berry-phase polarisation, 22 runs (28 atoms, 80 k-points, spin-polarised): 83 s to 2.7 min each on 16 vCPUs (AMD EPYC), summing to 51 min.", "HSE06 single point (28 atoms, 16 k-points, spin-polarised): 3.6 min on 16 vCPUs (AMD EPYC).", "HSE06 DFPT permittivity and Born charges with their ground state (28 atoms, 16 k-points, spin-polarised): 26 min on 32 vCPUs (AMD EPYC).", "PBEsol+U single point, 2 runs (28 atoms, 30 k-points, spin-polarised): 15 to 23 s each on 4 vCPUs (AMD EPYC).", "PBEsol+U single point (28 atoms, 120 k-points, spin-polarised): 21 s on 16 vCPUs (AMD EPYC).", "PBEsol+U search for the lowest filling of the orbitals (28 atoms, 8 k-points, spin-polarised, light settings): 68 s on 4 vCPUs (AMD EPYC).", "PBEsol+U relaxation (28 atoms, 30 k-points, spin-polarised, 7 steps): 17 s on 16 vCPUs (AMD EPYC).", "PBEsol+U single point with band energies, 2 runs (28 atoms, 120 k-points, spin-polarised): 22 s (bands at 37 k-points) and 32 s (bands at 75 k-points) on 16 vCPUs (AMD EPYC).", "PBEsol+U DFPT Γ-point phonons, permittivity and Born charges with their ground state (28 atoms, 48 k-points, 256-point k-mesh for the field's response in a reduced basis, spin-polarised): 41 min on 16 vCPUs (AMD EPYC).", "Together these used 46 vCPU-hours."]}}